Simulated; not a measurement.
{"formula": "Mn2ZnGe", "space_group": "P4/mmm", "property": "electric field gradients and quadrupole couplings", "method": {"name": "r²SCAN", "program": "dft", "known_error": "In our tests on 74 crystals, none a known magnet or with a U, 83 quadrupole couplings lay typically 10% from the measured ones, but small ones can be far off, and in four salts with nearly degenerate d orbitals Fe's Mössbauer splittings were mostly 1.6 to 3 times too large."}, "notes": ["The gradients are for atoms at rest. Vzz is the tensor's principal value of largest size. A coupling is the size of eQVzz/h, for the isotope's tabulated quadrupole moment Q (Stone, IAEA, INDC(NDS)-0833, 2021).", "The gradients are those of the magnetic state, whose order, uneven filling of the orbitals or slight distortion can give a site a gradient or an asymmetry that the structure's symmetry forbids. Where it makes a site's atoms differ, the largest is given. An NQR line leaves out the hyperfine field of that order, which would split it.", "The remaining notes are on the crystal's structure and ground state.", "r²SCAN can give a metal moments that are too large, or that the real one lacks, and can choose the wrong order.", "r²SCAN's large moments on Mn made several metals' volumes over 5% too large in our tests."], "caution": "Some of these results are doubtful; see the notes after them.", "structure": {"cell": {"a": 3.927, "c": 3.647}, "sites": [["Mn", "2e", 0, 0.5, 0.5], ["Zn", "1a", 0, 0, 0], ["Ge", "1c", 0.5, 0.5, 0]], "relaxed_in": "r²SCAN", "starting_structure": "a calculated one from the Alexandria database"}, "values": {"sites": {"Mn": {"Vzz_1e21_V_per_m2": 4.71, "asymmetry": 0.48, "Vzz_axis": "along c", "isotope": "55Mn", "quadrupole_coupling_size_MHz": 37.6, "highest_NQR_line_MHz": 10.8}, "Zn": {"Vzz_1e21_V_per_m2": -4.61, "asymmetry": 0.0, "isotope": "67Zn", "quadrupole_coupling_size_MHz": 13.6, "highest_NQR_line_MHz": 4.08}, "Ge": {"Vzz_1e21_V_per_m2": -2.59, "asymmetry": 0.0, "isotope": "73Ge", "quadrupole_coupling_size_MHz": 12.3, "highest_NQR_line_MHz": 2.04}}}, "ground_state": {"method": "r²SCAN", "program": "dft", "energy_above_hull_meV_per_atom": 34, "magnetic_order": "antiferromagnetic"}, "notes_on_the_results": {"notes": ["By Löwdin's projections, Mn's d orbitals hold 5.79 electrons, and dxy + dx²−y² − (dxz + dyz)/2 − dz² is +0.21, with z along the axis of Vzz. These counts move charge from anions to cations, so they compare only between sites with like neighbours, and to about 0.03 electron. A positive imbalance makes Vzz more positive, but uneven p orbitals, which aren't counted, often outweigh it.", "At Zn and Ge, a coarser mesh of k-points may change the gradient by up to a quarter, or by 0.04 × 10²¹ V/m² where it is small.", "The remaining notes are on the crystal's structure and ground state.", "Against the structure on which the magnetic orders were first compared, the lowest one's relaxation strains the crystal by up to 3.6%."]}, "run_times": {"this_property": ["r²SCAN single point with electric field gradients, 2 runs (8 atoms, spin-polarised): 16 s (1,536 k-points) and 33 s (3,584 k-points) on 16 vCPUs (AMD EPYC).", "r²SCAN single point (8 atoms, 2,000 k-points, spin-polarised): 21 s on 16 vCPUs (AMD EPYC).", "Together these used 19 vCPU-minutes."]}}